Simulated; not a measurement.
{"material": "amorphous SiO₂/largely crystalline HfO₂ with an oxide layer of 50% Al and 50% Ti, at 3.6×10¹⁴ cations/cm²", "family": "thinner and thicker dipole layers between amorphous silica and largely crystalline hafnia", "design": {"dopant": "Al", "codopant": "Ti", "share": 50, "cations": 4}, "added_cations_1e14_per_cm2": {"Al": 1.81, "Ti": 1.81}, "method": "Learned potentials made this structure. NEP89 quenched the two films, and PET-MAD relaxed them, and then, with every mass set to 25 u, melted the middle of the stack at 5000 K, held it at 3200 K for 4.5 ps, cooled it to 1400 K in 9 ps and then to 100 K, and relaxed it. r²SCAN at 500 eV (PAW, Γ point, dipole correction) then relaxed it for up to 12 steps, towards 0.12 eV/Å. Atoms tagged 0 stayed where the potentials put them, and those tagged 2 moved as one body. The undoped stacks' and crystalline oxides' values were calculated beforehand in the DFT code, with the same PAW files. A threshold shift is the vacuum step of a blank, which is the same stack with a layer of HfO₂, less this stack's. The blank's layer has as many cations as this one. What HSE06 adds to the blank is taken from a blank with eight. No cell was tested for whether bonds still join the silica to the hafnia.", "check_against_measurements": "At this dose the method failed its check. With La, Al and Y, mean shifts from the blank were 0.165 V off, where predicting no shift gives 0.166, though the three came out in the measured order. From the stack with no layer, which wasn't the check's zero, they were 0.05 V off. The measured values were interpolated or scaled from other doses, and the other elements and quantities are unchecked at this one. Measured with Al alone, in other stacks: +40 mV for each 10¹⁴/cm² (Suarez-Segovia et al., IEEE Electron Device Letters), and +0.12 V for 0.56 nm of its oxide (Zheng et al., IEEE Transactions on Electron Devices, 2022). Measured with Ti alone, in other stacks: about +0.25 V for 1 nm of its oxide (Maeng et al., Applied Physics Letters 96, 082905, 2010).", "limits": "There is no silicon channel, gate metal or fixed charge, and the layer was put at the interface by hand. The potentials have no explicit long-range electrostatics. PET-MAD's energies favour large dipoles more than r²SCAN's do, so it probably exaggerates differences between layers. The slab's free faces can set its gap. The melt's height is fixed by an assumed volume for each oxide, which the added thickness mostly repeats.", "note": "This is one small glass. Its step scatters from glass to glass by 0.6 to 1.2 V, depending on the layer, so only the mean of many is a prediction. A state's shares are as the DFT code divides it among the atoms, and another division would give other shares.", "zero_of_the_shifts": "The blank only adds HfO₂ to HfO₂, which should shift nothing, yet its vacuum step lies 0.21 ± 0.05 V from that of the stack with no layer, for an unknown cause. So the zero of these shifts is unsure by about that much, and those from the blank were mostly more negative than the measured ones.", "threshold_shift_of_all_cells_V": {"mean": 0.027, "standard_error": 0.071, "cells": 127, "mean_from_the_stack_with_no_layer": 0.244}, "r2SCAN": {"vacuum_step_hafnia_less_silica_eV": -1.137, "slab_gap_eV": 3.266, "highest_filled_state_shares": {"O": 0.95, "Si": 0.0, "Hf": 0.05, "Al": 0.0, "Ti": 0.0}, "lowest_empty_state_shares": {"O": 0.22, "Si": 0.0, "Hf": 0.06, "Al": 0.0, "Ti": 0.72}, "threshold_shift_V": -0.534, "largest_force_left_eV_per_angstrom": 0.094, "dopants": {"Al": {"effective_coordination_number": 3.85, "oxygen_bond_angstrom": 1.76, "share_of_its_oxygens_on_Si": 0.38, "share_of_its_oxygens_on_Hf": 0.62}, "Ti": {"effective_coordination_number": 4.58, "oxygen_bond_angstrom": 1.894, "share_of_its_oxygens_on_Si": 0.2, "share_of_its_oxygens_on_Hf": 0.9}}, "Si_O_Si_bridges": 41, "oxygens_on_one_Si": 13, "O_O_bonds": 0}, "structure_from_the_learned_potentials": {"cell_angstrom": [10.5, 10.5, 28.0], "elements": "O Si O O O O O O O O O O O Si Si Si O O Si Si O O O O Si Si O Si Si O Si O Si O O O O Si O Si Si O O O Si O O O O O Si O O O O O O O Si O Si O Si O O Si Si Si Si O O O Hf O O Hf Hf O O O O O O O O O O O O Hf O O O Hf O Hf O O O O O O Hf O Hf O O Hf Hf Hf O O Hf O O O Hf Hf O O O O Hf O Hf Hf O Hf O Hf O Hf O O Hf Hf O O O Hf O O O Hf O O O Al O O O Ti Al Ti O", "tags": "01100111000100001100110111110001100100111000001010010110000111100011001111121122222111212221111211212221112211212222112211212122112221122211121211111111111", "positions_angstrom": [[9.02, 7.674, 6.244], [0.457, 7.61, 13.93], [3.221, 7.876, 11.127], [6.569, 7.898, 8.854], [5.704, 0.952, 7.896], [7.154, 6.506, 12.449], [9.249, 1.106, 17.882], [2.63, 1.602, 9.994], [7.184, 9.766, 6.306], [5.627, 4.313, 5.678], [6.888, 3.154, 7.563], [0.631, 4.736, 12.663], [9.786, 10.264, 6.204], [10.114, 6.482, 6.582], [3.222, 9.884, 6.524], [6.782, 3.162, 5.934], [0.509, 9.275, 14.151], [1.846, 7.123, 13.249], [4.653, 4.762, 6.944], [9.652, 3.538, 6.218], [5.52, 6.145, 10.47], [0.991, 6.67, 10.683], [3.261, 10.345, 8.076], [5.73, 2.772, 9.937], [5.724, 5.886, 12.05], [2.027, 7.781, 10.004], [1.71, 9.404, 9.851], [8.855, 4.392, 15.561], [9.175, 4.836, 8.84], [6.327, 1.685, 5.444], [5.993, 0.391, 6.372], [7.791, 9.291, 10.96], [3.296, 7.71, 12.755], [0.166, 2.249, 6.077], [3.303, 5.57, 6.519], [10.154, 3.413, 15.244], [5.41, 5.811, 7.91], [2.508, 6.942, 6.936], [6.383, 10.13, 14.127], [5.557, 2.802, 11.549], [7.704, 8.86, 9.514], [2.224, 7.022, 8.529], [3.272, 8.268, 6.444], [9.987, 6.098, 8.174], [8.67, 9.215, 6.734], [1.891, 0.118, 5.903], [8.522, 5.258, 14.278], [4.352, 3.371, 7.78], [6.493, 1.578, 12.044], [10.084, 5.055, 5.772], [0.534, 0.724, 6.606], [9.944, 4.554, 10.248], [1.067, 7.062, 6.225], [3.4, 9.054, 13.697], [5.859, 4.262, 12.201], [8.748, 9.251, 8.356], [8.274, 3.358, 5.363], [9.363, 3.619, 7.802], [5.638, 2.512, 8.369], [3.965, 2.613, 11.913], [6.761, 1.1, 13.603], [1.911, 3.534, 16.878], [0.774, 5.086, 11.063], [4.597, 10.316, 5.804], [0.81, 0.624, 8.236], [6.348, 6.304, 9.109], [2.494, 2.679, 11.188], [8.156, 6.729, 13.692], [2.168, 0.381, 9.126], [7.698, 5.417, 9.104], [5.758, 2.15, 14.321], [2.081, 4.151, 10.613], [0.546, 7.38, 17.25], [0.288, 6.15, 18.886], [7.198, 9.351, 19.038], [2.03, 0.818, 22.205], [2.3, 9.949, 18.423], [7.456, 7.57, 14.842], [3.779, 7.216, 22.636], [3.779, 10.024, 22.577], [7.278, 10.025, 22.585], [7.281, 1.967, 22.635], [3.78, 4.774, 22.582], [1.7, 8.986, 16.68], [7.496, 3.952, 18.898], [5.057, 5.121, 17.467], [9.019, 4.821, 20.629], [8.545, 9.813, 16.017], [9.028, 7.542, 20.821], [9.028, 0.82, 22.207], [5.528, 10.069, 20.623], [4.354, 3.046, 16.326], [3.981, 8.606, 18.791], [5.458, 10.311, 18.433], [9.14, 7.756, 17.653], [2.03, 6.068, 22.209], [0.381, 6.863, 15.353], [6.071, 1.536, 17.839], [9.018, 10.069, 20.623], [2.712, 1.558, 14.471], [7.277, 4.776, 22.59], [5.528, 4.82, 20.628], [5.53, 0.819, 22.209], [3.756, 0.835, 19.046], [6.289, 3.44, 17.435], [9.562, 7.367, 13.137], [3.779, 1.964, 22.635], [0.28, 3.405, 21.109], [2.417, 10.154, 15.057], [1.733, 4.706, 18.619], [2.027, 4.816, 20.627], [3.102, 4.106, 14.314], [3.781, 8.654, 21.106], [2.03, 2.29, 20.817], [5.53, 7.541, 20.824], [2.027, 10.065, 20.622], [5.236, 7.216, 17.642], [0.037, 2.366, 17.191], [0.277, 10.024, 22.575], [0.28, 7.216, 22.635], [3.571, 0.21, 16.699], [0.433, 9.052, 18.913], [0.28, 8.653, 21.105], [1.395, 2.219, 12.272], [7.279, 3.41, 21.112], [8.996, 9.702, 18.337], [7.281, 7.218, 22.637], [3.78, 3.405, 21.109], [0.211, 3.448, 18.943], [1.253, 3.313, 13.899], [0.281, 1.965, 22.634], [9.028, 6.071, 22.212], [5.532, 2.292, 20.823], [9.342, 5.074, 16.95], [8.655, 5.758, 18.713], [5.53, 6.07, 22.213], [9.03, 2.293, 20.821], [0.278, 4.775, 22.58], [1.535, 1.253, 17.932], [3.577, 5.152, 16.072], [3.475, 3.456, 18.933], [2.029, 7.539, 20.819], [2.35, 6.146, 17.338], [7.279, 8.659, 21.109], [0.397, 0.977, 15.491], [4.424, 6.875, 15.831], [7.588, 3.495, 15.989], [6.935, 9.105, 15.403], [5.902, 8.994, 16.837], [4.51, 6.592, 12.895], [6.938, 6.656, 18.436], [9.586, 0.044, 14.728], [4.131, 2.568, 14.6], [3.274, 2.107, 17.671], [8.418, 1.156, 13.865]]}, "structure_after_r2SCAN": {"cell_angstrom": [10.5, 10.5, 28.0], "elements": "O Si O O O O O O O O O O O Si Si Si O O Si Si O O O O Si Si O Si Si O Si O Si O O O O Si O Si Si O O O Si O O O O O Si O O O O O O O Si O Si O Si O O Si Si Si Si O O O Hf O O Hf Hf O O O O O O O O O O O O Hf O O O Hf O Hf O O O O O O Hf O Hf O O Hf Hf Hf O O Hf O O O Hf Hf O O O O Hf O Hf Hf O Hf O Hf O Hf O O Hf Hf O O O Hf O O O Hf O O O Al O O O Ti Al Ti O", "tags": "01100111000100001100110111110001100100111000001010010110000111100011001111121122222111212221111211212221112211212222112211212122112221122211121211111111111", "positions_angstrom": [[9.02, 7.674, 6.244], [0.471, 7.673, 13.801], [3.26, 7.886, 11.073], [6.569, 7.898, 8.854], [5.704, 0.952, 7.896], [7.172, 6.554, 12.33], [9.234, 1.16, 17.705], [2.654, 1.612, 9.969], [7.184, 9.766, 6.306], [5.627, 4.313, 5.678], [6.888, 3.154, 7.563], [0.666, 4.75, 12.645], [9.786, 10.264, 6.204], [10.114, 6.482, 6.582], [3.222, 9.884, 6.524], [6.782, 3.162, 5.934], [0.549, 9.336, 13.988], [1.886, 7.167, 13.192], [4.653, 4.762, 6.944], [9.652, 3.538, 6.218], [5.485, 6.117, 10.44], [1.005, 6.678, 10.676], [3.261, 10.345, 8.076], [5.724, 2.836, 9.919], [5.734, 5.909, 12.016], [2.035, 7.787, 9.991], [1.71, 9.411, 9.854], [8.826, 4.435, 15.406], [9.175, 4.836, 8.84], [6.327, 1.685, 5.444], [5.993, 0.391, 6.372], [7.743, 9.371, 10.936], [3.337, 7.748, 12.699], [0.166, 2.249, 6.077], [3.303, 5.57, 6.519], [10.102, 3.425, 15.129], [5.41, 5.811, 7.91], [2.508, 6.942, 6.936], [6.479, 10.102, 13.962], [5.562, 2.843, 11.526], [7.684, 8.888, 9.506], [2.224, 7.022, 8.529], [3.272, 8.268, 6.444], [9.987, 6.098, 8.174], [8.67, 9.215, 6.734], [1.891, 0.118, 5.903], [8.568, 5.283, 14.095], [4.352, 3.371, 7.78], [6.514, 1.617, 11.97], [10.084, 5.055, 5.772], [0.534, 0.724, 6.606], [9.952, 4.564, 10.245], [1.067, 7.062, 6.225], [3.442, 9.115, 13.601], [5.857, 4.288, 12.219], [8.748, 9.251, 8.356], [8.274, 3.358, 5.363], [9.363, 3.619, 7.802], [5.638, 2.512, 8.369], [3.972, 2.625, 11.898], [6.793, 1.102, 13.503], [1.885, 3.614, 16.681], [0.791, 5.093, 11.047], [4.597, 10.316, 5.804], [0.81, 0.624, 8.236], [6.348, 6.304, 9.109], [2.5, 2.69, 11.161], [8.198, 6.765, 13.557], [2.168, 0.381, 9.126], [7.698, 5.417, 9.104], [5.762, 2.09, 14.265], [2.092, 4.159, 10.58], [0.553, 7.464, 17.12], [0.283, 6.205, 18.726], [7.189, 9.424, 18.871], [2.02, 0.897, 22.041], [2.296, 10.032, 18.292], [7.51, 7.571, 14.74], [3.769, 7.296, 22.473], [3.769, 10.103, 22.414], [7.268, 10.105, 22.421], [7.271, 2.046, 22.472], [3.77, 4.853, 22.419], [1.693, 9.077, 16.541], [7.495, 4.024, 18.735], [5.05, 5.195, 17.338], [9.01, 4.9, 20.465], [8.591, 9.854, 15.874], [9.018, 7.621, 20.658], [9.019, 0.899, 22.044], [5.518, 10.148, 20.46], [4.361, 3.102, 16.194], [3.965, 8.687, 18.642], [5.453, 10.397, 18.264], [9.141, 7.815, 17.51], [2.02, 6.148, 22.046], [0.344, 6.953, 15.231], [6.126, 1.595, 17.7], [9.008, 10.148, 20.46], [2.734, 1.611, 14.386], [7.267, 4.856, 22.427], [5.518, 4.9, 20.464], [5.521, 0.898, 22.045], [3.747, 0.933, 18.894], [6.275, 3.508, 17.303], [9.587, 7.424, 12.989], [3.769, 2.044, 22.471], [0.27, 3.484, 20.946], [2.43, 10.204, 14.938], [1.722, 4.778, 18.452], [2.017, 4.895, 20.463], [3.133, 4.146, 14.185], [3.771, 8.733, 20.943], [2.02, 2.369, 20.654], [5.52, 7.621, 20.66], [2.017, 10.144, 20.458], [5.235, 7.288, 17.51], [0.011, 2.43, 17.059], [0.267, 10.103, 22.411], [0.27, 7.296, 22.471], [3.597, 0.265, 16.586], [0.427, 9.124, 18.757], [0.27, 8.733, 20.942], [1.389, 2.228, 12.228], [7.27, 3.489, 20.948], [8.982, 9.756, 18.177], [7.271, 7.297, 22.474], [3.77, 3.484, 20.945], [0.205, 3.511, 18.78], [1.272, 3.308, 13.872], [0.271, 2.044, 22.47], [9.018, 6.15, 22.049], [5.522, 2.371, 20.66], [9.299, 5.13, 16.79], [8.653, 5.832, 18.557], [5.52, 6.149, 22.049], [9.02, 2.372, 20.657], [0.268, 4.854, 22.417], [1.524, 1.319, 17.771], [3.599, 5.225, 15.925], [3.453, 3.529, 18.758], [2.019, 7.618, 20.656], [2.354, 6.221, 17.18], [7.269, 8.738, 20.946], [0.429, 1.033, 15.335], [4.451, 6.941, 15.69], [7.51, 3.598, 15.809], [6.99, 9.111, 15.277], [5.917, 9.05, 16.679], [4.538, 6.627, 12.866], [6.933, 6.729, 18.303], [9.616, 0.097, 14.577], [4.155, 2.616, 14.462], [3.248, 2.169, 17.504], [8.441, 1.227, 13.766]]}, "run_times": ["melt and quench of 2 cells with the learned potential PET-MAD, 64 runs (155 atoms): 1,878 to 4,129 s each on 4 vCPUs (AMD EPYC, Intel Xeon).", "r²SCAN relaxation, 128 runs (155 atoms): 105 to 705 s each on 16 vCPUs (AMD EPYC, Intel Xeon).", "HSE06 single point, 4 runs (155 atoms): 358 to 824 s each on 16 vCPUs (AMD EPYC, Intel Xeon)."]}